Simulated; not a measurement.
{"material": "amorphous SiO₂/largely crystalline HfO₂ with an oxide layer of 75% Nb and 25% Te", "family": "dipole layers between amorphous silica and largely crystalline hafnia", "design": {"dopant": "Te", "codopant": "Nb", "share": 75}, "added_cations_1e14_per_cm2": {"Nb": 5.44, "Te": 1.81}, "method": "Learned potentials made this structure. NEP89 quenched the two films, and PET-MAD relaxed them, and then, with every mass set to 25 u, melted the middle of the stack at 5000 K, held it at 3200 K for 4.5 ps, cooled it to 1400 K in 9 ps and then to 100 K, and relaxed it. r²SCAN at 500 eV (PAW, Γ point, dipole correction) then relaxed it for up to 12 steps, towards 0.12 eV/Å. Atoms tagged 0 stayed where the potentials put them, and those tagged 2 moved as one body. The undoped stacks' and crystalline oxides' values were calculated beforehand in the DFT code, with the same PAW files. A threshold shift is the vacuum step of a blank, which is the same stack with a layer of HfO₂, less this stack's.", "check_against_measurements": "This method missed its check: for six elements, differences between mean shifts were 0.32 V off, where 0.25 was allowed and predicting no change gives 0.44. That supports a large change's direction, and not its size. The other quantities are unchecked. No measured shift was compared for Nb. No measured shift was compared for Te.", "limits": "There is no silicon channel, gate metal or fixed charge, and the layer was put at the interface by hand. The potentials have no explicit long-range electrostatics. PET-MAD's energies favour large dipoles more than r²SCAN's do, so it probably exaggerates differences between layers. The slab's free faces can set its gap. The melt's height is fixed by an assumed volume for each oxide, which the added thickness mostly repeats.", "note": "This is one small glass. Its step scatters from glass to glass by 0.6 to 1.2 V, depending on the layer, so only the mean of many is a prediction. A state's shares are as the DFT code divides it among the atoms, and another division would give other shares.", "zero_of_the_shifts": "The blank only adds HfO₂ to HfO₂, which should shift nothing, yet its vacuum step lies 0.26 ± 0.05 V from that of the stack with no layer, for an unknown cause. So the zero of these shifts is unsure by about that much, and those from the blank were mostly more negative than the measured ones.", "threshold_shift_of_all_cells_V": {"mean": -0.487, "standard_error": 0.064, "cells": 126, "mean_from_the_stack_with_no_layer": -0.21}, "r2SCAN": {"vacuum_step_hafnia_less_silica_eV": -1.817, "slab_gap_eV": 3.775, "highest_filled_state_shares": {"O": 0.81, "Si": 0.01, "Hf": 0.01, "Nb": 0.02, "Te": 0.14}, "lowest_empty_state_shares": {"O": 0.32, "Si": 0.01, "Hf": 0.02, "Nb": 0.62, "Te": 0.03}, "threshold_shift_V": 0.55, "largest_force_left_eV_per_angstrom": 0.117, "dopants": {"Nb": {"effective_coordination_number": 4.57, "oxygen_bond_angstrom": 1.907, "share_of_its_oxygens_on_Si": 0.54, "share_of_its_oxygens_on_Hf": 0.19}, "Te": {"effective_coordination_number": 3.44, "oxygen_bond_angstrom": 1.931, "share_of_its_oxygens_on_Si": 0.43, "share_of_its_oxygens_on_Hf": 0.14}}, "Si_O_Si_bridges": 39, "oxygens_on_one_Si": 18, "O_O_bonds": 0}, "structure_from_the_learned_potentials": {"cell_angstrom": [10.5, 10.5, 30.0], "elements": "O O Si O O O O O O Si Si O Si Si Si O O O Si O O O Si O O O Si Si O O Si O O O Si O Si O O Si O O O O O Si O Si O Si Si O O Si Si Si O O O O O Si O O O O Si Si O O O O Hf O O Hf Hf O O Hf O O O Hf O O O O O O O O O Hf O O O Hf Hf O O Hf O Hf O O Hf O Hf O Hf O O O Hf O Hf Hf O O O O O Hf Hf O Hf Hf Hf Hf O O O O O O Hf O O O O Hf O O O Nb O O O O Nb Nb O O Nb O O Nb O O Te O O O Nb Te O O O O O", "tags": "011110111000001011111011111000010110111000100010011000110110111011010101211221211111222112112222112221111222212121111222221121121111112211222222111111111111111111111111111", "positions_angstrom": [[4.499, 5.243, 8.136], [2.11, 2.481, 9.528], [4.552, 0.821, 12.518], [5.318, 7.101, 13.174], [1.152, 9.433, 14.339], [5.368, 9.921, 7.965], [0.58, 6.251, 12.944], [0.112, 6.229, 10.278], [4.087, 7.602, 18.661], [0.792, 3.009, 8.786], [7.914, 2.068, 6.512], [8.447, 5.785, 8.645], [2.76, 0.124, 5.771], [0.438, 2.083, 6.001], [4.805, 5.792, 12.402], [2.792, 8.955, 5.358], [0.339, 4.654, 19.273], [8.581, 4.761, 11.073], [1.628, 9.915, 15.836], [1.451, 1.995, 14.09], [10.031, 8.705, 12.276], [0.823, 3.657, 5.616], [2.896, 9.522, 11.267], [6.184, 0.971, 9.941], [8.315, 7.394, 10.752], [8.084, 2.147, 11.235], [10.345, 2.069, 13.731], [3.788, 9.513, 8.159], [1.086, 4.467, 8.067], [6.609, 2.054, 5.506], [2.963, 7.455, 6.189], [2.682, 5.52, 9.976], [4.731, 3.863, 5.881], [5.519, 4.486, 13.078], [4.231, 5.132, 9.706], [4.02, 1.155, 5.353], [3.196, 2.696, 10.662], [1.333, 4.514, 14.598], [3.887, 3.924, 15.173], [8.201, 5.135, 7.188], [9.337, 1.757, 5.758], [6.716, 5.608, 6.619], [9.954, 0.609, 13.164], [8.079, 3.522, 7.216], [2.84, 0.066, 7.39], [6.01, 0.874, 8.381], [5.11, 5.974, 10.791], [5.057, 2.26, 6.039], [9.622, 5.495, 6.418], [9.206, 3.276, 11.183], [7.162, 0.845, 11.215], [3.342, 8.028, 7.666], [1.396, 0.926, 5.311], [5.08, 5.308, 6.606], [0.459, 9.86, 12.926], [0.234, 5.685, 14.411], [7.493, 1.018, 7.702], [1.548, 10.288, 11.776], [3.844, 1.323, 11.134], [1.676, 6.366, 6.206], [4.05, 1.786, 13.701], [8.469, 8.596, 11.832], [10.081, 3.054, 9.828], [4.261, 6.503, 5.808], [3.386, 9.608, 9.734], [10.08, 3.151, 12.543], [0.707, 5.04, 6.555], [8.985, 6.049, 10.164], [0.707, 1.94, 7.583], [2.434, 3.346, 11.932], [5.08, 1.998, 7.652], [8.007, 9.981, 11.121], [9.04, 4.753, 23.15], [5.53, 0.074, 20.866], [1.666, 3.099, 17.356], [3.788, 2.166, 24.255], [7.288, 2.167, 24.257], [0.639, 0.556, 16.43], [5.538, 6.115, 24.63], [1.869, 8.842, 18.928], [7.912, 7.962, 15.739], [7.289, 7.77, 18.963], [5.703, 9.75, 14.672], [9.035, 8.826, 19.416], [0.284, 8.89, 22.874], [9.041, 3.311, 24.679], [3.788, 8.889, 22.871], [4.851, 7.353, 15.808], [0.075, 7.521, 18.906], [3.792, 6.167, 22.672], [7.397, 5.078, 19.026], [5.461, 9.759, 17.298], [7.283, 8.888, 22.872], [9.033, 10.002, 23.157], [7.286, 6.169, 22.672], [9.034, 0.867, 24.63], [2.143, 5.018, 21.014], [0.291, 6.267, 20.522], [5.536, 10.005, 23.16], [7.293, 3.639, 22.864], [2.037, 3.308, 24.673], [0.216, 1.011, 20.514], [7.016, 2.561, 19.33], [5.625, 3.998, 19.026], [9.023, 7.522, 20.909], [0.289, 6.169, 22.67], [5.541, 4.755, 23.148], [5.537, 0.87, 24.636], [0.285, 7.412, 24.26], [9.051, 10.199, 21.036], [3.787, 7.413, 24.26], [4.16, 2.582, 19.4], [9.032, 8.557, 24.684], [5.559, 4.994, 20.909], [8.952, 3.688, 19.324], [2.084, 7.498, 20.488], [7.283, 6.422, 20.552], [0.287, 2.166, 24.254], [2.036, 6.113, 24.626], [3.791, 3.637, 22.862], [2.037, 0.866, 24.627], [0.284, 0.918, 22.671], [9.185, 5.132, 14.516], [7.452, 1.05, 20.575], [7.283, 7.413, 24.261], [9.006, 5.029, 21.004], [2.202, 3.809, 19.186], [2.036, 10.0, 23.155], [5.628, 9.108, 19.195], [3.826, 6.475, 20.586], [5.514, 7.646, 20.791], [9.084, 2.278, 20.899], [2.452, 5.905, 16.837], [1.943, 10.287, 21.066], [3.794, 0.918, 22.673], [2.036, 8.556, 24.683], [3.574, 0.967, 20.531], [1.848, 2.228, 20.363], [7.284, 0.919, 22.674], [0.289, 3.638, 22.86], [5.534, 8.56, 24.689], [2.04, 4.752, 23.148], [9.037, 6.115, 24.628], [5.539, 3.313, 24.675], [2.4, 7.957, 11.389], [1.683, 6.294, 11.4], [0.256, 10.017, 19.118], [7.573, 8.337, 13.138], [0.019, 6.807, 15.596], [6.669, 2.768, 15.286], [2.687, 3.396, 13.824], [0.018, 2.378, 16.876], [4.044, 9.763, 12.395], [9.656, 2.398, 15.129], [4.089, 6.315, 17.163], [7.445, 10.228, 19.098], [1.831, 8.781, 16.964], [5.798, 4.226, 15.004], [9.256, 3.76, 17.293], [10.031, 1.9, 18.696], [4.951, 0.439, 15.944], [6.166, 0.872, 12.477], [3.598, 10.057, 19.153], [3.79, 5.13, 19.025], [6.343, 7.923, 14.557], [8.664, 6.19, 16.091], [4.428, 3.588, 10.136], [6.864, 5.858, 15.092], [5.382, 4.727, 17.101], [3.148, 0.022, 15.638], [3.188, 5.6, 12.657]]}, "structure_after_r2SCAN": {"cell_angstrom": [10.5, 10.5, 30.0], "elements": "O O Si O O O O O O Si Si O Si Si Si O O O Si O O O Si O O O Si Si O O Si O O O Si O Si O O Si O O O O O Si O Si O Si Si O O Si Si Si O O O O O Si O O O O Si Si O O O O Hf O O Hf Hf O O Hf O O O Hf O O O O O O O O O Hf O O O Hf Hf O O Hf O Hf O O Hf O Hf O Hf O O O Hf O Hf Hf O O O O O Hf Hf O Hf Hf Hf Hf O O O O O O Hf O O O O Hf O O O Nb O O O O Nb Nb O O Nb O O Nb O O Te O O O Nb Te O O O O O", "tags": "011110111000001011111011111000010110111000100010011000110110111011010101211221211111222112112222112221111222212121111222221121121111112211222222111111111111111111111111111", "positions_angstrom": [[4.499, 5.243, 8.136], [2.085, 2.47, 9.563], [4.546, 0.765, 12.52], [5.251, 7.085, 13.215], [1.038, 9.506, 14.385], [5.368, 9.921, 7.965], [0.522, 6.263, 12.891], [0.1, 6.226, 10.238], [3.786, 7.776, 18.702], [0.792, 3.009, 8.786], [7.914, 2.068, 6.512], [8.447, 5.785, 8.645], [2.76, 0.124, 5.771], [0.438, 2.083, 6.001], [4.736, 5.776, 12.438], [2.792, 8.955, 5.358], [0.085, 4.79, 19.3], [8.56, 4.782, 11.064], [1.492, 10.015, 15.872], [1.41, 2.008, 14.089], [9.973, 8.743, 12.311], [0.823, 3.657, 5.616], [2.858, 9.524, 11.257], [6.167, 1.007, 9.938], [8.314, 7.417, 10.735], [8.061, 2.179, 11.249], [10.311, 2.128, 13.717], [3.788, 9.513, 8.159], [1.086, 4.467, 8.067], [6.609, 2.054, 5.506], [2.963, 7.455, 6.189], [2.682, 5.479, 9.989], [4.731, 3.863, 5.881], [5.369, 4.464, 13.18], [4.231, 5.093, 9.707], [4.02, 1.155, 5.353], [3.205, 2.669, 10.667], [1.282, 4.528, 14.556], [3.817, 3.775, 15.271], [8.201, 5.135, 7.188], [9.337, 1.757, 5.758], [6.716, 5.608, 6.619], [9.903, 0.67, 13.157], [8.079, 3.522, 7.216], [2.84, 0.066, 7.39], [6.01, 0.874, 8.381], [5.091, 5.91, 10.834], [5.057, 2.26, 6.039], [9.622, 5.495, 6.418], [9.19, 3.3, 11.162], [7.154, 0.866, 11.201], [3.342, 8.028, 7.666], [1.396, 0.926, 5.311], [5.08, 5.308, 6.606], [0.399, 9.907, 12.943], [0.196, 5.714, 14.364], [7.493, 1.018, 7.702], [1.525, 10.292, 11.81], [3.834, 1.287, 11.146], [1.676, 6.366, 6.206], [4.032, 1.687, 13.732], [8.433, 8.631, 11.802], [10.06, 3.066, 9.809], [4.261, 6.503, 5.808], [3.361, 9.626, 9.727], [10.09, 3.196, 12.51], [0.707, 5.04, 6.555], [8.975, 6.064, 10.154], [0.707, 1.94, 7.583], [2.504, 3.336, 11.959], [5.08, 1.998, 7.652], [8.015, 10.014, 11.066], [8.766, 4.903, 23.16], [5.265, 0.225, 20.88], [1.443, 3.27, 17.404], [3.514, 2.316, 24.266], [7.014, 2.317, 24.268], [0.546, 0.703, 16.452], [5.263, 6.265, 24.641], [1.634, 8.996, 18.984], [7.928, 8.036, 15.644], [7.017, 7.912, 18.983], [5.613, 9.79, 14.684], [8.773, 8.958, 19.421], [0.01, 9.04, 22.884], [8.767, 3.461, 24.69], [3.514, 9.039, 22.881], [4.838, 7.477, 15.86], [-0.187, 7.643, 18.922], [3.518, 6.317, 22.682], [7.143, 5.219, 19.044], [5.254, 9.872, 17.314], [7.008, 9.038, 22.883], [8.759, 10.152, 23.167], [7.012, 6.319, 22.682], [8.76, 1.017, 24.64], [1.894, 5.153, 21.026], [0.02, 6.407, 20.529], [5.262, 10.155, 23.17], [7.019, 3.789, 22.874], [1.763, 3.458, 24.684], [-0.056, 1.141, 20.515], [6.742, 2.706, 19.344], [5.37, 4.15, 19.038], [8.759, 7.665, 20.921], [0.014, 6.319, 22.681], [5.267, 4.905, 23.159], [5.263, 1.02, 24.647], [0.011, 7.562, 24.27], [8.782, 10.34, 21.049], [3.513, 7.563, 24.27], [3.893, 2.761, 19.471], [8.758, 8.707, 24.695], [5.279, 5.14, 20.911], [8.702, 3.818, 19.313], [1.813, 7.632, 20.523], [7.02, 6.567, 20.562], [0.012, 2.316, 24.264], [1.762, 6.263, 24.637], [3.516, 3.787, 22.872], [1.762, 1.016, 24.637], [0.01, 1.068, 22.681], [9.122, 5.206, 14.488], [7.186, 1.196, 20.58], [7.009, 7.563, 24.271], [8.738, 5.168, 21.014], [1.964, 3.94, 19.242], [1.762, 10.15, 23.165], [5.366, 9.266, 19.203], [3.563, 6.622, 20.585], [5.245, 7.792, 20.806], [8.821, 2.42, 20.894], [2.386, 6.085, 16.572], [1.682, 10.412, 21.068], [3.52, 1.068, 22.683], [1.762, 8.706, 24.693], [3.308, 1.118, 20.548], [1.58, 2.355, 20.395], [7.01, 1.069, 22.684], [0.014, 3.788, 22.87], [5.259, 8.71, 24.699], [1.766, 4.902, 23.159], [8.763, 6.265, 24.639], [5.265, 3.463, 24.685], [2.358, 7.962, 11.337], [1.656, 6.295, 11.369], [-0.009, 10.143, 19.135], [7.468, 8.39, 13.064], [0.004, 6.846, 15.544], [6.631, 2.905, 15.451], [2.666, 3.389, 13.858], [-0.164, 2.494, 16.884], [4.029, 9.714, 12.374], [9.583, 2.508, 15.09], [3.927, 6.513, 17.156], [7.195, 10.376, 19.115], [1.612, 8.894, 17.026], [5.704, 4.307, 15.121], [9.043, 3.866, 17.286], [9.787, 2.015, 18.699], [4.827, 0.508, 15.89], [6.159, 0.841, 12.466], [3.343, 10.244, 19.151], [3.517, 5.298, 18.984], [6.304, 7.963, 14.53], [8.656, 6.281, 16.052], [4.432, 3.541, 10.101], [6.8, 5.938, 15.115], [5.192, 4.891, 17.117], [3.035, 0.049, 15.692], [3.119, 5.643, 12.675]]}, "run_times": ["melt and quench of 2 cells with the learned potential PET-MAD, 64 runs (171 atoms): 3,088 to 7,959 s each on 4 vCPUs (AMD EPYC, Intel Xeon).", "r²SCAN relaxation, 128 runs (171 atoms): 127 to 1,144 s each on 16 vCPUs (AMD EPYC, Intel Xeon).", "HSE06 single point, 4 runs (171 atoms): 452 to 833 s each on 16 vCPUs (AMD EPYC, Intel Xeon)."]}